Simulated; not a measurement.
{"formula": "BaSrPt2Ga4", "space_group": "Amm2", "property": "orbital make-up of the electronic states", "method": {"name": "r²SCAN, with Löwdin's projections of the states", "program": "our DFT code", "known_error": "In our tests on 61 crystals, our DFT code and VASP agreed within 0.05 eV on a centre and 1 point on a share nine times in ten, but another choice of orbitals often changes a share by 10 to 60% of itself, and typically moves a centre by 0.1 eV, or by 0.3 for an early metal's d and 0.7 for a metal's p."}, "notes": ["Our DFT code projects the states on free atoms' orbitals, made orthogonal by Löwdin's method, and our own script averages over energy, so counts and shares are approximate.", "A shell's centre is the mean energy of the middle 80% of its filled states, over all its element's atoms, and its marks are the means around their 10% and 90% points. Its count includes its share of the bonds, so a formally empty shell has one too.", "Energies are from the Fermi level, and states are counted down to −12 eV, or −17 for Ba 5p, Ga 4s and Ga 4p. A shell may have gaps between its marks, so its centre is a mean and needn't be a level. Weight in a distant band can pull a mark far out, and the centre too.", "Densities of states are of both spins, and are converged to about 5%, except beside narrow peaks and in dips. Those at the Fermi level are averaged over about 0.1 eV, so beside a steep edge they take in its tail.", "The rest of the states lies in shells that aren't named, such as most elements' outer s, or in no orbital, as between the atoms. Most metals' empty p shells aren't projected on, so their neighbours' counts and shares take in part of that weight.", "The empty d shells of Ba and Sr are projected on for the shares, and not for the counts.", "The d shells of Ba and Sr are wide enough to take in part of the neighbours' states, so their weight at the Fermi level can be too high.", "These states are calculated without spin–orbit coupling, which would split Ba 5p and Pt 5d."], "values": {"filled_shells": {"Ba 5p": {"electrons_per_atom": 5.9, "centre_eV": -13.74, "lower_mark_eV": -13.9, "upper_mark_eV": -12.8}, "Pt 5d": {"electrons_per_atom": 9.0, "centre_eV": -3.65, "lower_mark_eV": -5.3, "upper_mark_eV": -2.1}, "Ga 4s": {"electrons_per_atom": 1.3, "centre_eV": -6.28, "lower_mark_eV": -9.2, "upper_mark_eV": -1.6}, "Ga 4p": {"electrons_per_atom": 2.4, "centre_eV": -2.98, "lower_mark_eV": -7.5, "upper_mark_eV": -0.4}}, "states_at_the_fermi_level_per_eV_per_atom": 0.46, "mean_states_per_eV_per_atom_in_ranges_from_the_fermi_level": {"−1.5 to 0 eV": 0.47, "−0.3 to 0 eV": 0.42, "0 to 0.3 eV": 0.47, "0 to 1.5 eV": 0.37}, "shares_at_the_fermi_level_percent": {"Ga 4p": 51, "Ba 5d": 13, "Pt 5d": 13, "Sr 4d": 11, "Ga 4s": 5, "the rest": 7}, "states_at_the_fermi_level_per_eV_per_atom_of_its_element": {"Ba 5d": 0.5, "Sr 4d": 0.4, "Pt 5d": 0.24, "Ga 4s": 0.05, "Ga 4p": 0.47}}, "structure": {"cell": {"a": 7.432, "b": 4.206, "c": 11.682}, "sites": [["Ba", "2a", 0, 0, 0], ["Sr", "2b", 0.5, 0, 0.0998], ["Pt", "2a", 0, 0, 0.2715], ["Pt", "2b", 0.5, 0, 0.8287], ["Ga", "4c", 0.1958, 0, 0.7239], ["Ga", "4c", 0.3119, 0, 0.3727]], "relaxed_in": "r²SCAN", "starting_structure": "a calculated one from the Open Quantum Materials Database"}, "ground_state": {"method": "r²SCAN", "program": "our DFT code", "energy_above_hull_meV_per_atom": 32, "magnetic_order": "none"}, "notes_on_the_results": {"notes": ["Within 1.5 eV of the Fermi level the density of states, per eV and atom and averaged over about 0.1 eV, is highest (0.55) at −1.00 eV. Within 1.5 eV of the Fermi level it is lowest (0.30) at +1.25 eV."]}, "run_times": {"this_property": ["Our DFT code, r²SCAN single point with density of states, 2 runs (8 atoms, 405 k-points, 2,601-point k-mesh for the density of states): 61 to 63 s each on 16 vCPUs (AMD EPYC).", "Of these, the runs added for the analysis of the shells (methods run: r²SCAN) used 17 vCPU-minutes.", "Of these, the runs added for the analysis of the Fermi level (methods run: r²SCAN) used 16 vCPU-minutes.", "A calculation may also rest on runs that weren't added for it."]}}